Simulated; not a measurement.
{"material": "amorphous Fe₆₉Cr₂₁Nb₁₀", "nominal_atomic_percent": {"Cr": 21.0, "Fe": 69.0, "Nb": 10.0}, "how_its_cells_were_made": "The learned potential PET-OMat-S 1.0 cooled 4 melts of about 100 atoms (starting temperature 1500 to 1800 K) at 12 to 100 K/ps, with its pressure corrected to DFT's, to 45% of their starting temperature, and then to 300 K in a few ps. VASP, in r²SCAN at one k-point, with collinear spin from a ferromagnetic start, then relaxed each glass's atoms and volume at 0 K. So fast a quench leaves more disorder than a real glass has, and the composition may really crystallise or unmix.", "cell": "Number 1 of 2. One cell's values scatter about the glass's.", "atoms_in_the_cell": {"Cr": 21, "Fe": 69, "Nb": 10}, "structure": {"method": "A learned potential's quench, relaxed in r²SCAN by VASP.", "cubic_cell_side_angstrom": 10.887, "positions_angstrom": {"Cr": [[1.9, 8.96, 0.63], [2.03, 9.3, 3.3], [0.67, 5.07, 5.78], [8.89, 10.87, 3.91], [8.49, 5.43, 2.46], [3.96, 2.51, 3.06], [4.18, 4.85, 2.12], [1.86, 1.57, 9.04], [3.57, 0.69, 5.5], [10.08, 3.49, 1.51], [3.07, 8.55, 8.8], [9.54, 5.31, 6.83], [4.51, 9.31, 6.79], [6.43, 1.3, 2.92], [0.61, 5.23, 8.78], [7.99, 0.97, 6.44], [5.85, 5.47, 6.14], [6.68, 6.35, 9.88], [3.51, 2.45, 7.16], [0.43, 5.42, 3.0], [8.27, 8.06, 3.36]], "Fe": [[8.77, 4.75, 10.43], [6.36, 9.66, 2.87], [10.56, 5.92, 0.54], [6.15, 10.39, 5.1], [4.54, 4.58, 10.5], [2.46, 4.86, 3.76], [10.33, 8.72, 0.08], [4.15, 9.2, 1.62], [10.25, 10.59, 6.23], [7.45, 0.85, 8.8], [3.18, 6.16, 9.02], [2.86, 10.81, 10.57], [4.86, 4.61, 8.17], [10.04, 6.72, 4.6], [8.32, 9.13, 5.63], [5.44, 2.87, 1.11], [4.08, 8.63, 4.34], [4.29, 10.85, 3.47], [2.81, 4.87, 6.84], [3.59, 7.15, 6.58], [4.22, 7.04, 0.29], [6.77, 9.52, 7.49], [1.71, 7.15, 4.77], [7.79, 3.69, 5.79], [6.46, 5.2, 1.02], [8.92, 1.09, 1.72], [0.77, 3.17, 7.5], [6.32, 2.84, 7.49], [6.81, 3.42, 9.91], [5.9, 2.0, 5.15], [2.84, 7.08, 2.5], [5.43, 0.64, 7.23], [10.81, 10.26, 2.13], [4.49, 0.67, 1.17], [7.7, 3.18, 1.46], [1.57, 3.19, 2.11], [7.81, 7.36, 7.19], [9.06, 9.73, 8.07], [3.22, 10.88, 8.05], [8.31, 2.41, 3.86], [1.26, 7.29, 10.06], [8.46, 7.11, 0.76], [7.69, 8.83, 9.74], [10.72, 1.89, 3.19], [8.55, 9.49, 1.46], [6.15, 7.88, 5.39], [9.25, 10.73, 10.32], [7.44, 5.03, 8.02], [10.87, 7.68, 2.27], [1.33, 0.92, 6.78], [10.6, 9.0, 4.31], [0.27, 3.33, 10.12], [6.4, 8.34, 0.79], [2.19, 0.71, 2.35], [0.85, 0.26, 4.45], [4.19, 6.16, 4.51], [2.65, 3.81, 9.17], [10.27, 8.09, 6.61], [10.23, 1.18, 8.43], [8.92, 3.12, 8.1], [1.3, 7.06, 7.5], [7.79, 5.98, 4.79], [9.68, 4.18, 4.29], [4.39, 3.79, 5.17], [6.3, 4.09, 3.53], [8.97, 2.24, 10.36], [10.1, 2.22, 5.78], [2.96, 2.54, 0.41], [5.48, 7.29, 8.11]], "Nb": [[2.09, 5.22, 0.56], [6.84, 0.42, 0.33], [9.6, 7.09, 9.05], [5.67, 6.99, 2.75], [0.46, 1.06, 0.39], [0.72, 9.74, 8.78], [5.12, 9.72, 9.7], [1.84, 9.33, 6.15], [4.73, 1.87, 9.51], [1.71, 2.8, 4.9]]}}, "density": {"method": "The volume that VASP's r²SCAN gave after the learned potential's quench.", "known_error": "Against 31 measured amorphous metals it was 3% high on average, and its root-mean-square error in a change was 9%.", "g_per_cm3": 7.56}}